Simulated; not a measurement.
{"formula": "Y5Pd2In", "space_group": "I4/mcm", "property": "relaxed structure and formation energy", "method": {"name": "r²SCAN", "program": "dft", "known_error": "On alloys and other crystals with few anions or none in our tests, it missed measured formation enthalpies by 0.05 eV per atom and volumes by 1.5% on average. Its competing phases and elements may have used any of our builds. Put on one zero, their energies agreed within 0.13 meV per atom in nine of ten, but about one magnetic run in fifty ended in another state."}, "notes": ["A learned potential took the relaxation's first steps, and DFT finished it. No distortion of lower symmetry was looked for, except any that an order of spins or orbitals brings, so the crystal may be unstable against one.", "The hull is built from a list of measured and predicted phases of these elements, in the same method. Most of those were relaxed by a learned potential and then loosely by DFT, which in a few left the potential's cell as it was.", "In our tests the cohesive energies of 22 transition metals missed by 0.4 eV per atom on average, and a compound carries its elements' errors in proportion.", "The states at the Fermi level are averaged over about 0.1 eV.", "A label such as Y1 counts that element's sites, in the structure's order.", "The formation energy is relative to hcp Y (ferromagnetic in r²SCAN, unlike the real metal; the moments lower that metal by about 40 meV per Y atom), fcc Pd (ferromagnetic in r²SCAN, unlike the real metal; the moments lower that metal by about 10 meV per Pd atom) and tetragonal In.", "Our list of phases has no other structure of this formula, so none was compared."], "caution": "Some of these results are doubtful; see the notes after them.", "values": {"formation_energy_eV_per_atom": -0.649, "energy_above_hull_meV_per_atom": 16, "cohesive_energy_eV_per_atom": 4.55, "band_gap_eV": 0.0, "states_at_fermi_level_per_eV_per_atom": 0.95, "unenhanced_sommerfeld_coefficient_mJ_per_K2_per_mol_of_atoms": 2.24, "density_g_per_cm3": 6.13, "volume_Å3_per_atom": 26.14, "magnetic_order": "ferromagnetic", "kind_of_order_is_decided_in_this_method": false, "net_moment_μB_per_formula_unit": 0.68, "dimensions_of_bonding": 3, "is_polar": false, "nearest_neighbours_Å": {"Pd–Pd": 2.96, "Y–Pd": 2.99, "Y–In": 3.31}, "neighbours": {"Y1": "4 Pd at 3.06 Å, 2 In at 3.40 Å and 8 Y at 3.51 Å", "Y2": "3 Pd at 2.99 Å, 2 In at 3.31 Å and 4 Y (2 at 3.51, 1 at 3.53 and 1 at 3.60 Å)", "Pd": "1 Pd at 2.96 Å and 8 Y (6 at 2.99 and 2 at 3.06 Å)", "In": "10 Y (8 at 3.31 and 2 at 3.40 Å)"}, "lowest_mixture_of_other_formulas": [{"formula": "Y14Pd3In3", "space_group": "P4_2/nmc", "share_of_atoms": 0.577, "formation_energy_eV_per_atom": -0.533, "structure_is_by_analogy": true}, {"formula": "YPd", "space_group": "Cmcm", "share_of_atoms": 0.327, "formation_energy_eV_per_atom": -0.921, "structure_is_from": "the Materials Project"}, {"formula": "Y3In2", "space_group": "I4/mcm", "share_of_atoms": 0.096, "formation_energy_eV_per_atom": -0.592, "structure_is_by_analogy": true}], "energy_above_that_mixture_meV_per_atom": 16}, "structure": {"cell": {"a": 7.845, "c": 13.588}, "sites": [["Y", "4c", 0, 0, 0], ["Y", "16l", 0.1592, 0.6592, 0.1401], ["Pd", "8h", 0.3668, 0.8668, 0], ["In", "4a", 0, 0, 0.25]], "relaxed_in": "r²SCAN", "before_relaxation": {"source": "a calculated one from the Alexandria database", "space_group": "I4/mcm", "cell": {"a": 7.885, "c": 13.538}, "sites": [["Y", "4c", 0, 0, 0], ["Y", "16l", 0.1585, 0.6585, 0.1412], ["Pd", "8h", 0.3664, 0.8664, 0], ["In", "4a", 0, 0, 0.25]]}}, "notes_on_the_results": {"notes": ["The relaxed crystal is itself among the listed phases, one from Alexandria.", "The magnetic order is undecided, since a rougher run with opposed spins, which are slight within the atomic spheres, ended near or below parallel spins and wasn't followed up. DFT often gives a metal weak moments that the real one lacks, so this one's may not be real."]}, "run_times": {"relaxation_and_ground_state": ["The learned potential PET-MAD, first guess at the structure, which DFT may not use (16 atoms): 19 s on 4 vCPUs (AMD EPYC).", "r²SCAN single point, 2 runs (16 atoms): 16 s (5×5×5 k-mesh, light settings) and 29 s (3×3×3 k-mesh, spin-polarised) on 4 vCPUs (AMD EPYC).", "r²SCAN single point, 9 runs (16 atoms): from 10 s (245 k-points) to 41 s (5×5×5 k-mesh, spin-polarised, light settings) on 16 vCPUs (AMD EPYC), summing to 3.9 min.", "r²SCAN relaxation, 2 runs (16 atoms, 4 steps): 14 s (245 k-points) and 36 s (5×5×5 k-mesh, spin-polarised) on 16 vCPUs (AMD EPYC).", "r²SCAN single point with band energies (16 atoms, 245 k-points, bands at 70 k-points, spin-polarised): 44 s on 16 vCPUs (AMD EPYC).", "Together these used 91 vCPU-minutes."]}}